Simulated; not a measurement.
{"material": "amorphous ZrO₂ on Si", "family": "amorphous insulators on silicon, germanium and other cubic channels", "design": {"channel": "Si", "host": "Zr", "guest": null, "share": 0.1, "nitrogen": 0}, "what": "one periodic stack of amorphous ZrO₂ and Si(001), with two interfaces", "formula": "Zr37O90Si88", "method": "A stack is periodic, with two abrupt interfaces on Si(001), and has no native oxide, interlayer, hydrogen or fixed charge. The insulator has just enough extra anions to take the electrons of the faces' cut bonds. The insulator was melted and quenched between the faces by the learned potential PET-MAD, with every mass set to 25 u, under restraints that keep the channel whole, its back bonds free of anions, the anions apart and the film unpolarised. Then r²SCAN relaxed it for up to about eight steps at one k-point, with the channel's inner planes held, and lined up the two sides by the potentials at their atoms. The insulator's edges are medians over 6 cells of the glass alone, which PET-MAD quenched and r²SCAN relaxed. They are from PBE0 with 1/ε∞ of exact exchange, in one snapshot of PET-MAD's zero-point and 300 K vibrations. The channel's edges are HSE06's at r²SCAN's lattice, with the valence edge raised as spin–orbit coupling raises r²SCAN's. The code is our DFT code, but for the channel's lattice and spin–orbit shift and the glass's ε∞, which are VASP's.", "check_against_measurements": {"summary": "This method failed its check, against internal photoemission from one group on 12 channels and photoemission from seven groups on silicon. Between channels, a change in the insulator's conduction edge over the channel's valence edge was 0.68 eV off (root mean square), where 0.5 was allowed and predicting no change gives 0.70. A change of insulator was 0.69 eV off for electrons, against 0.64, and 0.87 for holes, against 0.92. Without silica, both were about twice as far off as predicting no change. Against internal photoemission, the conduction edges of insulators other than silica lay 0.5 eV too low on silicon, on average, and 0.5 eV too high on germanium. Barriers for holes were 0.7 eV too high on average, and Al₂O₃'s and HfO₂'s on silicon 0.9 to 2.3 eV too high. Nine of the alloy channels weren't compared, SiGe among them. The channel's gap, which the barrier for electrons subtracts, is unchecked, as are the density, the permittivity and the bonds.", "properties": {}}, "caveats": ["The potential feels no long-range field, and it sets where the ions near the interface end up, and so the interface's dipole. Melting eight pairs again in r²SCAN moved their mean barriers by up to 0.7 eV, and the standard errors leave that out.", "A stack has a gap if r²SCAN gives it over 0.3 eV at its one k-point. The others are averaged in, and the mean is unsound if they are the majority.", "By our own rule, a cell is partly crystallised if its cations' strongest Bragg peak is over half a perfect crystal's. Glassy ones have 0.15 to 0.4 of it, and some lie between.", "The hybrid's gaps of these glasses can miss those of real films by about 2 eV either way. Silica's is 9.9 eV against a measured 8.9 (Afanas'ev and Stesmans, 2000)."], "why_null": "On silicon, melts by this potential put the conduction edges of Al₂O₃, AlN and ZrO₂ 0.9 to 1.7 eV below those from internal photoemission, so such melts' barriers are left null where the cations are mostly Al or mostly Zr.", "against_photoemission": "In this design's mean, the insulator's conduction edge over the channel's valence edge is 0.84 eV below the median of 3 series of measurements (whose values span 1.0 eV), and the barrier for holes is 0.49 eV above the median of 3 series of measurements (whose values span 0.6 eV).", "this_stack": {"electron_barrier_ev": null, "hole_barrier_ev": null, "r2scan_gap_at_one_k_point_ev": 1.303}, "mean_of_all_stacks": {"electron_barrier_ev": null, "hole_barrier_ev": null, "percent_with_a_gap": 100.0}, "partly_crystallised": false, "strongest_bragg_peak_of_the_cations": 0.222, "mean_atom_of_the_channel_faces": {"bonds_to_insulator_anions": 2.0, "bonds_to_insulator_cations": 0.0, "bonds_along_the_face": 0.0, "share_with_under_four_bonds": 0.0}, "largest_force_left_ev_angstrom": 0.072, "quench_ps": 14.1, "structure_from_learned_potential": {"lattice_angstrom": [[10.88, 0.0, 0.0], [0.0, 10.88, 0.0], [0.0, 0.0, 30.652]], "sites_fractional": [["Si", 0.0192, 0.0249, 0.4411], ["Si", 0.2254, 0.2341, 0.4442], ["Si", 0.9922, 0.4698, 0.4457], ["Si", 0.2671, 0.7768, 0.4427], ["Si", 0.4775, 0.9798, 0.4456], ["Si", 0.774, 0.2681, 0.4447], ["Si", 0.509, 0.5209, 0.4419], ["Si", 0.7231, 0.724, 0.4491], ["Si", 0.1267, 0.3737, 0.3967], ["Si", 0.3742, 0.1259, 0.4021], ["Si", 0.1281, 0.8828, 0.3982], ["Si", 0.371, 0.6303, 0.3985], ["Si", 0.6263, 0.3762, 0.4017], ["Si", 0.8724, 0.1259, 0.3983], ["Si", 0.626, 0.8737, 0.4027], ["Si", 0.8782, 0.6239, 0.4059], ["Si", 0.999, 0.2489, 0.3538], ["Si", 0.2532, 0.0043, 0.3543], ["Si", 0.999, 0.7496, 0.3577], ["Si", 0.2508, 0.5018, 0.3546], ["Si", 0.501, 0.2506, 0.3571], ["Si", 0.7477, 0.9977, 0.3561], ["Si", 0.5014, 0.7527, 0.3553], ["Si", 0.7532, 0.5024, 0.3571], ["Si", 0.125, 0.125, 0.3106], ["Si", 0.375, 0.375, 0.3106], ["Si", 0.125, 0.625, 0.3106], ["Si", 0.375, 0.875, 0.3106], ["Si", 0.625, 0.125, 0.3106], ["Si", 0.875, 0.375, 0.3106], ["Si", 0.625, 0.625, 0.3106], ["Si", 0.875, 0.875, 0.3106], ["Si", 0.0, 0.0, 0.2662], ["Si", 0.25, 0.25, 0.2662], ["Si", 0.0, 0.5, 0.2662], ["Si", 0.25, 0.75, 0.2662], ["Si", 0.5, 0.0, 0.2662], ["Si", 0.75, 0.25, 0.2662], ["Si", 0.5, 0.5, 0.2662], ["Si", 0.75, 0.75, 0.2662], ["Si", 0.125, 0.375, 0.2218], ["Si", 0.375, 0.125, 0.2218], ["Si", 0.125, 0.875, 0.2218], ["Si", 0.375, 0.625, 0.2218], ["Si", 0.625, 0.375, 0.2218], ["Si", 0.875, 0.125, 0.2218], ["Si", 0.625, 0.875, 0.2218], ["Si", 0.875, 0.625, 0.2218], ["Si", 0.0, 0.25, 0.1775], ["Si", 0.25, 0.0, 0.1775], ["Si", 0.0, 0.75, 0.1775], ["Si", 0.25, 0.5, 0.1775], ["Si", 0.5, 0.25, 0.1775], ["Si", 0.75, 0.0, 0.1775], ["Si", 0.5, 0.75, 0.1775], ["Si", 0.75, 0.5, 0.1775], ["Si", 0.125, 0.125, 0.1331], ["Si", 0.375, 0.375, 0.1331], ["Si", 0.125, 0.625, 0.1331], ["Si", 0.375, 0.875, 0.1331], ["Si", 0.625, 0.125, 0.1331], ["Si", 0.875, 0.375, 0.1331], ["Si", 0.625, 0.625, 0.1331], ["Si", 0.875, 0.875, 0.1331], ["Si", 0.9967, 0.0025, 0.0881], ["Si", 0.252, 0.2527, 0.0903], ["Si", 0.9951, 0.5032, 0.0884], ["Si", 0.2524, 0.7548, 0.0893], ["Si", 0.5006, 0.9976, 0.0878], ["Si", 0.744, 0.2596, 0.0868], ["Si", 0.5, 0.5016, 0.085], ["Si", 0.7491, 0.7545, 0.087], ["Si", 0.1296, 0.3806, 0.0474], ["Si", 0.3782, 0.1309, 0.0463], ["Si", 0.1299, 0.8799, 0.0452], ["Si", 0.3824, 0.6441, 0.0426], ["Si", 0.6221, 0.3783, 0.0354], ["Si", 0.8758, 0.1378, 0.0449], ["Si", 0.6286, 0.8816, 0.0401], ["Si", 0.8771, 0.6334, 0.042], ["Si", 0.0284, 0.2388, 0.0022], ["Si", 0.2341, 0.0292, 0.0031], ["Si", 0.0301, 0.7388, 0.9995], ["Si", 0.2324, 0.5321, 0.007], ["Si", 0.5104, 0.2199, 0.9931], ["Si", 0.7364, 0.034, 0.9996], ["Si", 0.5278, 0.7419, 0.9905], ["Si", 0.7369, 0.5326, 0.9945], ["Zr", 0.8384, 0.2334, 0.8437], ["O", 0.9901, 0.7917, 0.5604], ["O", 0.8236, 0.7142, 0.688], ["O", 0.1238, 0.0358, 0.8998], ["O", 0.9793, 0.8754, 0.8597], ["O", 0.3805, 0.3989, 0.6084], ["O", 0.5129, 0.2958, 0.5475], ["Zr", 0.1295, 0.978, 0.8366], ["O", 0.9808, 0.9183, 0.7667], ["Zr", 0.4275, 0.6086, 0.7044], ["Zr", 0.2119, 0.489, 0.6228], ["O", 0.4993, 0.0311, 0.7333], ["O", 0.2325, 0.8331, 0.7232], ["O", 0.9393, 0.269, 0.6502], ["O", 0.0501, 0.1252, 0.8071], ["O", 0.6949, 0.8361, 0.8522], ["O", 0.7601, 0.6795, 0.6016], ["Zr", 0.6275, 0.7244, 0.7803], ["Zr", 0.5246, 0.2943, 0.6153], ["O", 0.7758, 0.1046, 0.7977], ["Zr", 0.2109, 0.4381, 0.7401], ["O", 0.5675, 0.8668, 0.6089], ["Zr", 0.3297, 0.1173, 0.9079], ["Zr", 0.944, 0.3899, 0.7054], ["Zr", 0.3565, 0.4035, 0.5365], ["O", 0.6166, 0.6188, 0.4541], ["O", 0.5906, 0.2496, 0.7477], ["O", 0.8893, 0.5145, 0.6462], ["O", 0.749, 0.1924, 0.6035], ["O", 0.7108, 0.8973, 0.7652], ["O", 0.1085, 0.1416, 0.4587], ["Zr", 0.175, 0.2696, 0.8266], ["O", 0.1138, 0.5084, 0.9002], ["O", 0.5035, 0.7849, 0.9399], ["O", 0.5213, 0.106, 0.594], ["Zr", 0.9577, 0.7369, 0.7389], ["O", 0.8547, 0.5372, 0.8618], ["Zr", 0.9242, 0.9703, 0.5471], ["O", 0.6569, 0.426, 0.622], ["O", 0.9011, 0.9375, 0.6167], ["O", 0.5027, 0.4683, 0.896], ["O", 0.2375, 0.8152, 0.5932], ["O", 0.0013, 0.1344, 0.5509], ["O", 0.8545, 0.0642, 0.8726], ["O", 0.4664, 0.0121, 0.8835], ["O", 0.6738, 0.3277, 0.8274], ["O", 0.5223, 0.038, 0.4921], ["Zr", 0.9348, 0.711, 0.6234], ["Zr", 0.8316, 0.363, 0.6072], ["Zr", 0.6761, 0.4161, 0.7673], ["O", 0.6253, 0.1252, 0.9833], ["O", 0.1765, 0.3642, 0.5696], ["O", 0.3054, 0.4722, 0.9663], ["Zr", 0.6711, 0.7861, 0.5584], ["O", 0.9908, 0.3042, 0.9569], ["Zr", 0.4185, 0.7381, 0.6068], ["O", 0.4864, 0.772, 0.7329], ["O", 0.0677, 0.4792, 0.4912], ["O", 0.3017, 0.6361, 0.654], ["O", 0.3008, 0.3027, 0.7764], ["O", 0.7567, 0.4144, 0.7038], ["O", 0.627, 0.5569, 0.8142], ["O", 0.8921, 0.3572, 0.4577], ["O", 0.5123, 0.708, 0.5519], ["Zr", 0.4093, 0.208, 0.7317], ["O", 0.2004, 0.732, 0.4871], ["O", 0.8135, 0.9885, 0.9576], ["Zr", 0.67, 0.4607, 0.8754], ["O", 0.2988, 0.6048, 0.7563], ["O", 0.3201, 0.6357, 0.8678], ["O", 0.0748, 0.2819, 0.74], ["O", 0.9978, 0.336, 0.8503], ["Zr", 0.0551, 0.305, 0.5273], ["O", 0.6926, 0.0354, 0.6741], ["Zr", 0.5241, 0.8477, 0.8784], ["O", 0.2992, 0.5814, 0.5631], ["Zr", 0.6223, 0.1259, 0.5353], ["O", 0.0478, 0.7597, 0.6737], ["O", 0.9991, 0.8088, 0.954], ["O", 0.3034, 0.9982, 0.9576], ["O", 0.4377, 0.475, 0.4851], ["O", 0.4789, 0.8073, 0.8137], ["O", 0.0155, 0.5443, 0.7368], ["Zr", 0.5198, 0.0077, 0.6489], ["O", 0.5358, 0.6399, 0.6499], ["O", 0.3755, 0.8741, 0.4571], ["O", 0.1338, 0.4275, 0.6771], ["O", 0.6255, 0.6295, 0.985], ["O", 0.7983, 0.5104, 0.9467], ["O", 0.3743, 0.8972, 0.6554], ["Zr", 0.1874, 0.8777, 0.663], ["O", 0.2653, 0.0752, 0.7424], ["Zr", 0.9536, 0.4361, 0.9134], ["Zr", 0.7095, 0.5766, 0.6675], ["O", 0.8229, 0.6754, 0.7777], ["O", 0.608, 0.5737, 0.7301], ["O", 0.2706, 0.1047, 0.8399], ["O", 0.8742, 0.1218, 0.7167], ["O", 0.1195, 0.1228, 0.9881], ["O", 0.7357, 0.9759, 0.5463], ["O", 0.0817, 0.0282, 0.675], ["O", 0.247, 0.8548, 0.8105], ["Zr", 0.367, 0.9031, 0.7585], ["O", 0.9084, 0.3842, 0.5517], ["O", 0.724, 0.212, 0.4906], ["O", 0.3823, 0.4188, 0.709], ["O", 0.8612, 0.3875, 0.777], ["O", 0.1555, 0.4686, 0.8071], ["O", 0.0744, 0.5987, 0.5986], ["Zr", 0.1564, 0.7033, 0.549], ["O", 0.9636, 0.9571, 0.4835], ["O", 0.4509, 0.1909, 0.6673], ["O", 0.7511, 0.765, 0.4987], ["O", 0.2537, 0.2905, 0.4934], ["O", 0.1244, 0.6249, 0.9883], ["O", 0.2669, 0.3019, 0.8825], ["Zr", 0.9608, 0.9602, 0.92], ["Zr", 0.2314, 0.6639, 0.8142], ["Zr", 0.6901, 0.072, 0.7412], ["O", 0.7883, 0.32, 0.8972], ["Zr", 0.0573, 0.0905, 0.7373], ["O", 0.0527, 0.6886, 0.8017], ["Zr", 0.9636, 0.5214, 0.8104], ["Zr", 0.8616, 0.0913, 0.6489], ["O", 0.4323, 0.2277, 0.9476], ["Zr", 0.3104, 0.4771, 0.9033], ["Zr", 0.8289, 0.9335, 0.822]]}, "structure_after_r2scan": {"lattice_angstrom": [[10.88, 0.0, 0.0], [0.0, 10.88, 0.0], [0.0, 0.0, 30.652]], "sites_fractional": [["Si", 0.012, 0.0186, 0.4405], ["Si", 0.2159, 0.2267, 0.4443], ["Si", 0.9843, 0.4782, 0.4482], ["Si", 0.2656, 0.7739, 0.444], ["Si", 0.474, 0.9738, 0.4426], ["Si", 0.7753, 0.2692, 0.446], ["Si", 0.5097, 0.5177, 0.4415], ["Si", 0.7209, 0.7201, 0.4475], ["Si", 0.1219, 0.3761, 0.4005], ["Si", 0.3688, 0.1234, 0.4021], ["Si", 0.1269, 0.8795, 0.399], ["Si", 0.3694, 0.628, 0.3996], ["Si", 0.6266, 0.3739, 0.4022], ["Si", 0.8707, 0.1272, 0.3987], ["Si", 0.6244, 0.8703, 0.4016], ["Si", 0.8745, 0.6229, 0.4046], ["Si", 0.9993, 0.2501, 0.3546], ["Si", 0.2502, 0.0014, 0.3541], ["Si", 0.9978, 0.7489, 0.3572], ["Si", 0.249, 0.4992, 0.3555], ["Si", 0.4991, 0.2495, 0.3572], ["Si", 0.7472, 0.9973, 0.3558], ["Si", 0.4989, 0.7496, 0.355], ["Si", 0.7511, 0.4999, 0.3564], ["Si", 0.125, 0.125, 0.3106], ["Si", 0.375, 0.375, 0.3106], ["Si", 0.125, 0.625, 0.3106], ["Si", 0.375, 0.875, 0.3106], ["Si", 0.625, 0.125, 0.3106], ["Si", 0.875, 0.375, 0.3106], ["Si", 0.625, 0.625, 0.3106], ["Si", 0.875, 0.875, 0.3106], ["Si", 0.0, 0.0, 0.2662], ["Si", 0.25, 0.25, 0.2662], ["Si", 0.0, 0.5, 0.2662], ["Si", 0.25, 0.75, 0.2662], ["Si", 0.5, 0.0, 0.2662], ["Si", 0.75, 0.25, 0.2662], ["Si", 0.5, 0.5, 0.2662], ["Si", 0.75, 0.75, 0.2662], ["Si", 0.125, 0.375, 0.2218], ["Si", 0.375, 0.125, 0.2218], ["Si", 0.125, 0.875, 0.2218], ["Si", 0.375, 0.625, 0.2218], ["Si", 0.625, 0.375, 0.2218], ["Si", 0.875, 0.125, 0.2218], ["Si", 0.625, 0.875, 0.2218], ["Si", 0.875, 0.625, 0.2218], ["Si", 0.0, 0.25, 0.1775], ["Si", 0.25, 0.0, 0.1775], ["Si", 0.0, 0.75, 0.1775], ["Si", 0.25, 0.5, 0.1775], ["Si", 0.5, 0.25, 0.1775], ["Si", 0.75, 0.0, 0.1775], ["Si", 0.5, 0.75, 0.1775], ["Si", 0.75, 0.5, 0.1775], ["Si", 0.125, 0.125, 0.1331], ["Si", 0.375, 0.375, 0.1331], ["Si", 0.125, 0.625, 0.1331], ["Si", 0.375, 0.875, 0.1331], ["Si", 0.625, 0.125, 0.1331], ["Si", 0.875, 0.375, 0.1331], ["Si", 0.625, 0.625, 0.1331], ["Si", 0.875, 0.875, 0.1331], ["Si", 0.9986, 0.9988, 0.0885], ["Si", 0.253, 0.2503, 0.0898], ["Si", 0.9979, 0.4992, 0.089], ["Si", 0.2553, 0.7503, 0.0887], ["Si", 0.5033, 0.9939, 0.0876], ["Si", 0.7452, 0.2553, 0.0867], ["Si", 0.5022, 0.4972, 0.0852], ["Si", 0.7503, 0.7519, 0.0872], ["Si", 0.126, 0.3735, 0.0465], ["Si", 0.3769, 0.1232, 0.0463], ["Si", 0.1268, 0.8715, 0.0452], ["Si", 0.3831, 0.6339, 0.0416], ["Si", 0.6194, 0.369, 0.0351], ["Si", 0.875, 0.1298, 0.0452], ["Si", 0.6283, 0.8735, 0.0389], ["Si", 0.8768, 0.6261, 0.0436], ["Si", 0.0267, 0.2265, 0.0021], ["Si", 0.2335, 0.0179, 0.0042], ["Si", 0.0271, 0.7276, 0.0003], ["Si", 0.2306, 0.5227, 0.0066], ["Si", 0.5068, 0.2071, 0.9923], ["Si", 0.7374, 0.0265, 0.9993], ["Si", 0.531, 0.7262, 0.9908], ["Si", 0.7412, 0.5196, 0.9974], ["Zr", 0.82, 0.2004, 0.8388], ["O", 0.9665, 0.742, 0.5578], ["O", 0.8021, 0.6717, 0.686], ["O", 0.1222, 0.0067, 0.898], ["O", 0.9768, 0.8487, 0.8575], ["O", 0.3798, 0.3773, 0.6051], ["O", 0.5141, 0.2775, 0.5456], ["Zr", 0.1329, 0.9419, 0.8348], ["O", 0.9709, 0.872, 0.7617], ["Zr", 0.3899, 0.6032, 0.7001], ["Zr", 0.2051, 0.4479, 0.6237], ["O", 0.4921, 0.9881, 0.7446], ["O", 0.2585, 0.7581, 0.7163], ["O", 0.9073, 0.2283, 0.6464], ["O", 0.0497, 0.0797, 0.8022], ["O", 0.6971, 0.8177, 0.856], ["O", 0.7411, 0.6503, 0.5999], ["Zr", 0.6162, 0.6774, 0.7751], ["Zr", 0.5134, 0.2614, 0.6129], ["O", 0.7702, 0.0671, 0.7914], ["Zr", 0.1896, 0.3977, 0.7331], ["O", 0.5299, 0.8354, 0.5903], ["Zr", 0.3256, 0.0908, 0.9072], ["Zr", 0.9239, 0.3479, 0.7015], ["Zr", 0.3597, 0.3838, 0.534], ["O", 0.6131, 0.6173, 0.4585], ["O", 0.5744, 0.2085, 0.7412], ["O", 0.8669, 0.478, 0.6416], ["O", 0.7178, 0.1681, 0.5989], ["O", 0.7112, 0.8508, 0.7639], ["O", 0.0996, 0.1335, 0.4637], ["Zr", 0.1627, 0.2316, 0.8226], ["O", 0.0957, 0.4749, 0.8935], ["O", 0.5006, 0.764, 0.9398], ["O", 0.4941, 0.0825, 0.5856], ["Zr", 0.9378, 0.6925, 0.7356], ["O", 0.8316, 0.4975, 0.8578], ["Zr", 0.9087, 0.9174, 0.5436], ["O", 0.643, 0.3967, 0.6186], ["O", 0.8891, 0.8934, 0.6167], ["O", 0.4837, 0.4289, 0.8929], ["O", 0.2157, 0.7761, 0.5884], ["O", 0.9969, 0.0771, 0.5594], ["O", 0.8473, 0.0368, 0.8684], ["O", 0.4588, 0.9819, 0.8824], ["O", 0.6492, 0.2829, 0.8226], ["O", 0.5266, 0.0297, 0.4881], ["Zr", 0.9204, 0.6665, 0.6223], ["Zr", 0.819, 0.3323, 0.6019], ["Zr", 0.6529, 0.3731, 0.7611], ["O", 0.6248, 0.1162, 0.9829], ["O", 0.1744, 0.3151, 0.5738], ["O", 0.2945, 0.4564, 0.965], ["Zr", 0.6525, 0.7404, 0.553], ["O", 0.9854, 0.2784, 0.9548], ["Zr", 0.3922, 0.6946, 0.596], ["O", 0.4911, 0.7432, 0.7306], ["O", 0.0465, 0.5229, 0.4943], ["O", 0.2737, 0.6189, 0.6465], ["O", 0.2851, 0.259, 0.7662], ["O", 0.7375, 0.381, 0.7005], ["O", 0.6046, 0.5126, 0.8093], ["O", 0.8862, 0.366, 0.4601], ["O", 0.5108, 0.6352, 0.5491], ["Zr", 0.396, 0.1438, 0.73], ["O", 0.2017, 0.7316, 0.4894], ["O", 0.8165, 0.9847, 0.957], ["Zr", 0.6454, 0.4185, 0.8679], ["O", 0.2946, 0.5519, 0.7586], ["O", 0.3068, 0.5939, 0.8653], ["O", 0.0524, 0.2327, 0.7329], ["O", 0.9832, 0.2928, 0.8458], ["Zr", 0.0627, 0.2312, 0.5336], ["O", 0.6627, 0.9924, 0.6679], ["Zr", 0.5237, 0.8196, 0.8776], ["O", 0.2808, 0.5477, 0.5595], ["Zr", 0.6246, 0.1084, 0.5328], ["O", 0.0311, 0.7142, 0.6743], ["O", 0.9903, 0.7932, 0.9542], ["O", 0.2998, 0.9807, 0.9584], ["O", 0.4355, 0.4565, 0.4822], ["O", 0.4819, 0.7677, 0.8134], ["O", 0.9993, 0.4986, 0.7343], ["Zr", 0.4998, 0.9696, 0.6353], ["O", 0.5099, 0.6185, 0.6462], ["O", 0.3745, 0.8702, 0.4583], ["O", 0.0987, 0.3874, 0.6718], ["O", 0.6342, 0.6188, 0.9837], ["O", 0.8144, 0.4871, 0.9524], ["O", 0.3662, 0.8584, 0.6501], ["Zr", 0.1838, 0.8157, 0.656], ["O", 0.2561, 0.0122, 0.7432], ["Zr", 0.9351, 0.4037, 0.9114], ["Zr", 0.6796, 0.5426, 0.6634], ["O", 0.804, 0.6157, 0.7732], ["O", 0.5754, 0.5307, 0.7252], ["O", 0.2678, 0.0716, 0.837], ["O", 0.8593, 0.0571, 0.7074], ["O", 0.1237, 0.1153, 0.9889], ["O", 0.7277, 0.9525, 0.549], ["O", 0.0977, 0.9712, 0.6751], ["O", 0.2361, 0.8033, 0.8092], ["Zr", 0.3605, 0.8529, 0.7599], ["O", 0.9202, 0.3291, 0.5497], ["O", 0.7297, 0.2038, 0.4914], ["O", 0.3287, 0.419, 0.6904], ["O", 0.8393, 0.3401, 0.7741], ["O", 0.1374, 0.4215, 0.8021], ["O", 0.0621, 0.5574, 0.5987], ["Zr", 0.1216, 0.6439, 0.5388], ["O", 0.9534, 0.947, 0.4818], ["O", 0.4351, 0.1445, 0.6651], ["O", 0.7584, 0.7603, 0.4975], ["O", 0.2437, 0.2782, 0.4947], ["O", 0.1256, 0.6186, 0.988], ["O", 0.2511, 0.2672, 0.8793], ["Zr", 0.9557, 0.9388, 0.9181], ["Zr", 0.2104, 0.6107, 0.8131], ["Zr", 0.6804, 0.0193, 0.7374], ["O", 0.7716, 0.2902, 0.8933], ["Zr", 0.0424, 0.0381, 0.7317], ["O", 0.031, 0.644, 0.7988], ["Zr", 0.9417, 0.4781, 0.8068], ["Zr", 0.8299, 0.0487, 0.6408], ["O", 0.4265, 0.207, 0.9464], ["Zr", 0.2938, 0.4417, 0.9023], ["Zr", 0.826, 0.9007, 0.8205]]}, "definitions": "The barrier for holes is the channel's valence edge less the insulator's, and that for electrons is the insulator's conduction edge less the channel's. By our own rule, the glass's valence edge passes over one filled level for every 20 anions, which in oxides usually puts it 0.2 to 0.7 eV under the highest, and with nitrogen can put it further. Its conduction edge passes over up to as many empty levels that are spread over fewer than ten atoms.", "run_times": ["r²SCAN and HSE06 on the channel's crystal in our DFT code (8 atoms): 26 s on 16 vCPUs (Intel Xeon).", "melt, quench and vibrations of the glass with PET-MAD, 6 runs (99 atoms): 888 to 1,535 s each on 4 vCPUs (AMD EPYC, Intel Xeon).", "r²SCAN relaxation of the glass in our DFT code, 6 runs (99 atoms): 70 to 394 s each on 16 vCPUs (AMD EPYC, Intel Xeon).", "levels of the glass in our DFT code, once with HSE06 and twice with dielectric-dependent PBE0, 6 runs (99 atoms): 195 to 486 s each on 16 vCPUs (AMD EPYC, Intel Xeon).", "melt and quench of the insulator on the channel with PET-MAD, 10 runs (215 atoms): 505 to 852 s each on 16 vCPUs (AMD EPYC, Intel Xeon).", "r²SCAN relaxation of the stack in our DFT code, 10 runs (215 atoms): 92 to 251 s each on 16 vCPUs (AMD EPYC, Intel Xeon)."]}